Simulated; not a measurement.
{"formula": "NaInCl3", "space_group": "R3", "property": "effective masses", "method": {"name": "r²SCAN+rVV10 without spin–orbit coupling or phonons, as the bare bands' conductivity masses, averaged over each edge's carriers at 300 K", "program": "The DFT code and BoltzTraP2 26.3.1", "known_error": "We have no test on bands as narrow as its holes', whose masses depend strongly on the functional, and whose real carriers often hop as small polarons, while in our tests the electrons' masses of 12 semiconductors were 8% off HSE06's."}, "notes": ["A carrier's mass is the harmonic mean over directions.", "The distance to the next band is the least at one k-point, among the states within 0.1 eV of the edge.", "Coordinates of k are in the reciprocal axes of the conventional cell.", "The remaining notes are on the crystal's structure and ground state.", "The gap of a halide in r²SCAN+rVV10 is typically 25 to 35% too narrow, by our tests."], "values": {"electron_mass_mₑ": 2.0, "electron_masses_by_direction_mₑ": {"in the ab plane": 2.2, "along c": 1.8}, "electron_density_of_states_mass_mₑ": 4.2, "effective_density_of_conduction_states_at_300_K_per_cm3": 2.2e+20, "conduction_bottom_at": "zone-boundary point k = (0.5, 0, 0.5)", "distance_to_the_next_conduction_band_eV": 1.41, "hole_mass_mₑ": 3.9, "hole_masses_by_direction_mₑ": {"in the ab plane": 5.8, "along c": 2.4}, "hole_density_of_states_mass_mₑ": 10, "effective_density_of_valence_states_at_300_K_per_cm3": 8.3e+20, "valence_top_at": "near k = (0, 0.35, 1.38)", "distance_to_the_next_valence_band_eV": 1.67}, "structure": {"cell": {"a": 6.952, "c": 19.137}, "sites": [["Na", "3a", 0, 0, 0], ["Na", "3a", 0, 0, 0.4796], ["In", "3a", 0, 0, 0.1949], ["In", "3a", 0, 0, 0.6719], ["Cl", "9b", -0.0014, 0.3052, 0.7424], ["Cl", "9b", 0.0491, 0.7414, 0.5879]], "relaxed_in": "r²SCAN+rVV10", "starting_structure": "a calculated one from the Alexandria database"}, "ground_state": {"method": "r²SCAN+rVV10", "program": "dft", "energy_above_hull_meV_per_atom": 32, "magnetic_order": "none"}, "run_times": {"this_property": ["r²SCAN+rVV10 single point with band energies, 2 runs (10 atoms, 50 k-points): 6 s (bands at 1 k-point) and 13 s (bands at 40 k-points) on 4 vCPUs.", "r²SCAN+rVV10 single point with band energies, 4 runs (10 atoms, 50 k-points): from 8 s (bands at 111 k-points) to 22 s (bands at 320 k-points) on 16 vCPUs (AMD EPYC), summing to 61 s.", "BoltzTraP2, band interpolation and Boltzmann transport (10 atoms, 2 bands, 391 irreducible k-points): 4 s on 4 vCPUs (AMD EPYC).", "Together these used 18 vCPU-minutes."]}}